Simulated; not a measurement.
{"formula": "Ba2TiAs2", "space_group": "Ibam", "property": "orbital make-up of the electronic states", "method": {"name": "r²SCAN+rVV10, with Löwdin's projections of the states", "program": "our DFT code", "known_error": "In our tests on 61 crystals, our DFT code and VASP agreed within 0.05 eV on a centre and 1 point on a share nine times in ten, but another choice of orbitals often changes a share by 10 to 60% of itself, and typically moves a centre by 0.1 eV, or by 0.3 for an early metal's d and 0.7 for a metal's p."}, "notes": ["Our DFT code projects the states on free atoms' orbitals, made orthogonal by Löwdin's method, and our own script averages over energy, so counts and shares are approximate.", "A shell's centre is the mean energy of the middle 80% of its filled states, over all its element's atoms, and its marks are the means around their 10% and 90% points. Its count includes its share of the bonds, so a formally empty shell has one too.", "Energies are from the Fermi level, and states are counted down to −17 eV. A shell may have gaps between its marks, so its centre is a mean and needn't be a level. Weight in a distant band can pull a mark far out, and the centre too.", "Densities of states are of both spins, and are converged to about 5%, except beside narrow peaks and in dips. Those at the Fermi level are averaged over about 0.1 eV, so beside a steep edge they take in its tail.", "The rest of the states lies in shells that aren't named, such as most elements' outer s, or in no orbital, as between the atoms. Most metals' empty p shells aren't projected on, so their neighbours' counts and shares take in part of that weight.", "The empty d shell of Ba is projected on for the shares, and not for the counts.", "The d shell of Ba is wide enough to take in part of the neighbours' states, so its weight at the Fermi level can be too high.", "These states are calculated without spin–orbit coupling, which would split Ba 5p.", "The remaining notes are on the crystal's structure and ground state.", "r²SCAN+rVV10 can give a metal moments that are too large, or that the real one lacks, and can choose the wrong order."], "values": {"filled_shells": {"Ba 5p": {"electrons_per_atom": 6.0, "centre_eV": -14.51, "lower_mark_eV": -14.8, "upper_mark_eV": -14.0}, "Ti 3d": {"electrons_per_atom": 3.0, "centre_eV": -2.02, "lower_mark_eV": -5.2, "upper_mark_eV": -0.3}, "As 4s": {"electrons_per_atom": 1.7, "centre_eV": -10.95, "lower_mark_eV": -11.8, "upper_mark_eV": -10.5}, "As 4p": {"electrons_per_atom": 4.5, "centre_eV": -3.01, "lower_mark_eV": -4.1, "upper_mark_eV": -2.3}}, "states_at_the_fermi_level_per_eV_per_atom": 0.58, "mean_states_per_eV_per_atom_in_ranges_from_the_fermi_level": {"−1.5 to 0 eV": 0.27, "−0.3 to 0 eV": 0.5, "0 to 0.3 eV": 0.7, "0 to 1.5 eV": 1.15}, "shares_at_the_fermi_level_percent": {"Ti 3d": 45, "Ba 5d": 43, "As 4p": 6, "the rest": 6}, "states_at_the_fermi_level_per_eV_per_atom_of_its_element": {"Ba 5d": 0.61, "Ti 3d": 1.29, "As 4s": 0.003, "As 4p": 0.092}}, "structure": {"cell": {"a": 7.061, "b": 13.414, "c": 6.418}, "sites": [["Ba", "8j", 0.1766, 0.3535, 0], ["Ti", "4a", 0, 0, 0.25], ["As", "8j", 0.2015, 0.1045, 0]], "relaxed_in": "r²SCAN+rVV10", "starting_structure": "a calculated one from the Alexandria database"}, "ground_state": {"method": "r²SCAN+rVV10", "program": "our DFT code", "energy_above_hull_meV_per_atom": 92, "magnetic_order": "antiferromagnetic"}, "notes_on_the_results": {"notes": ["Within 1.5 eV of the Fermi level the density of states, per eV and atom and averaged over about 0.1 eV, is highest (1.45) at +1.20 eV. Unaveraged, it is under 0.002, as in a gap or a very light band, from about −1.42 to −1.02 eV."]}, "run_times": {"this_property": ["Our DFT code, r²SCAN+rVV10 single point with density of states, 2 runs (20 atoms, 6×6×6 k-mesh, 12×12×12 k-mesh for the density of states, spin-polarised): 4.6 to 5.3 min each on 16 vCPUs (AMD EPYC).", "Our DFT code, r²SCAN+rVV10 single point with density of states, 2 runs (20 atoms, 9×9×9 k-mesh, 12×12×12 k-mesh for the density of states, spin-polarised): 7.0 to 7.8 min each on 32 vCPUs.", "Together these used 11 vCPU-hours.", "Of these, the runs added for the analysis of the shells (methods run: r²SCAN+rVV10) used 5.0 vCPU-hours.", "Of these, the runs added for the analysis of the Fermi level (methods run: r²SCAN+rVV10) used 5.6 vCPU-hours.", "A calculation may also rest on runs that weren't added for it."]}}